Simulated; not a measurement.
{"formula": "Mg2Pt2In", "space_group": "Immm", "property": "relaxed structure and formation energy", "method": {"name": "r²SCAN", "program": "our DFT code", "known_error": "On alloys and other crystals with few anions or none in our tests, it missed measured formation enthalpies by 0.05 eV per atom and volumes by 1.5% on average. Its competing phases and elements may have used any of our builds. Put on one zero, their energies agreed within 0.13 meV per atom in nine of ten, but about one magnetic run in fifty ended in another state."}, "notes": ["A learned potential took the relaxation's first steps, and DFT finished it. No distortion of lower symmetry was looked for, except any that an order of spins or orbitals brings, so the crystal may be unstable against one.", "The values with spin–orbit coupling rest on a further run, with no atom moved. All the others leave it out. In our tests on six compounds, our DFT code and VASP differed by 0.01 eV per atom on average in the coupling's effect on the formation energy.", "The hull is built from a list of measured and predicted phases of these elements, in the same method. Most of those were relaxed by a learned potential and then loosely by DFT, which in a few left the potential's cell as it was.", "In our tests the cohesive energies of 22 transition metals missed by 0.4 eV per atom on average, and a compound carries its elements' errors in proportion.", "The states at the Fermi level are averaged over about 0.1 eV.", "The formation energy is relative to hcp Mg, fcc Pt and tetragonal In."], "structure": {"cell": {"a": 4.373, "b": 5.67, "c": 7.435}, "sites": [["Mg", "4i", 0, 0, 0.3067], ["Pt", "4g", 0, 0.2695, 0], ["In", "2b", 0, 0.5, 0.5]], "relaxed_in": "r²SCAN", "before_relaxation": {"source": "a guess, made by putting other elements into a known structure and scaling its cell", "space_group": "Immm", "cell": {"a": 4.121, "b": 5.578, "c": 7.823}, "sites": [["Mg", "4i", 0, 0, 0.3063], ["Pt", "4g", 0, 0.2616, 0], ["In", "2b", 0, 0.5, 0.5]]}}, "values": {"formation_energy_eV_per_atom": -0.735, "energy_above_hull_meV_per_atom": 46, "cohesive_energy_eV_per_atom": 4.17, "band_gap_eV": 0.0, "states_at_fermi_level_per_eV_per_atom": 0.28, "unenhanced_sommerfeld_coefficient_mJ_per_K2_per_mol_of_atoms": 0.67, "density_g_per_cm3": 9.97, "volume_Å3_per_atom": 18.44, "magnetic_order": "none", "formation_energy_with_spin_orbit_eV_per_atom": -0.707, "band_gap_with_spin_orbit_eV": 0.0, "states_at_fermi_level_with_spin_orbit_per_eV_per_atom": 0.29, "dimensions_of_bonding": 3, "is_polar": false, "nearest_neighbours_Å": {"Pt–Pt": 2.61, "Pt–In": 2.67, "Mg–Pt": 2.75}, "neighbours": {"Mg": "6 Pt (2 at 2.75 and 4 at 2.92 Å), 1 Mg at 2.87 Å and 4 In (2 at 3.16 and 2 at 3.18 Å)", "Pt": "2 Pt at 2.61 and 3.06 Å, 2 In at 2.67 Å and 6 Mg (2 at 2.75 and 4 at 2.92 Å)", "In": "4 Pt at 2.67 Å and 8 Mg (4 at 3.16 and 4 at 3.18 Å)"}, "lowest_mixture_of_other_formulas": [{"formula": "MgPt", "space_group": "P4/mmm", "share_of_atoms": 0.528, "formation_energy_eV_per_atom": -0.912, "structure_is_by_analogy": true}, {"formula": "Mg7Pt4In5", "space_group": "P-6m2", "share_of_atoms": 0.256, "formation_energy_eV_per_atom": -0.631, "structure_is_from": "our own calculations"}, {"formula": "MgPt3In5", "space_group": "C2/c", "share_of_atoms": 0.216, "formation_energy_eV_per_atom": -0.642, "structure_is_from": "Alexandria"}], "energy_above_that_mixture_meV_per_atom": 46}, "notes_on_the_results": {"notes": ["Another structure of this formula, one built by analogy with a form of Ca₂Pt₂In, in space group C2/c, lies 40 meV per atom above the crystal.", "No lower state came from starting with parallel spins."]}, "run_times": {"relaxation_and_ground_state": ["The learned potential PET-MAD, first guess at the structure, which DFT may not use (5 atoms): 15 s on 4 vCPUs (AMD EPYC).", "Our DFT code, r²SCAN single point, 5 runs (5 atoms): from 6 s (360 k-points, light settings) to 13 s (1,152 k-points) on 4 vCPUs (AMD EPYC), summing to 46 s.", "Our DFT code, r²SCAN relaxation (5 atoms, 576 k-points, 6 steps): 18 s on 4 vCPUs (AMD EPYC).", "Our DFT code, r²SCAN relaxation (5 atoms, 1,152 k-points, 4 steps): 10 s on 16 vCPUs (AMD EPYC).", "Our DFT code, r²SCAN single point with band energies (5 atoms, 576 k-points, bands at 398 k-points): 16 s on 4 vCPUs (AMD EPYC).", "Our DFT code, r²SCAN single point with density of states (5 atoms, 256 k-points, 2,048-point k-mesh for the density of states): 12 s on 4 vCPUs (AMD EPYC).", "Our DFT code, r²SCAN+SOC single point with density of states (5 atoms, 256 k-points, 2,048-point k-mesh for the density of states): 19 s on 16 vCPUs (AMD EPYC).", "Together these used 15 vCPU-minutes."]}}